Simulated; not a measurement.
{"formula": "Ti3Nb", "space_group": "Pmmn", "property": "Bader charges", "method": {"name": "r²SCAN, with Bader's analysis of the density", "program": "our DFT code", "known_error": "In our tests on over 100 crystals, our DFT code's and VASP's mean charges of an element differed by 0.01 e in the median, and by about 0.3 e at most, in perchlorates, where our DFT code's match a calculation with all the electrons."}, "notes": ["A Bader charge is not an oxidation state: in a salt it's usually smaller, and in an alloy it also counts how the atoms share the space.", "Our own script averages the atoms' charges, and gives any maximum of the density on a bond between two like atoms of a non-metal or metalloid to those atoms.", "Electrons between the atoms, as in an electride, count as an atom's unless the density has a maximum there."], "structure": {"origin_choice": 2, "cell": {"a": 4.716, "b": 5.626, "c": 5.257}, "sites": [["Ti", "2a", 0.25, 0.25, 0.1435], ["Ti", "4e", 0.25, 0.0013, 0.6385], ["Nb", "2b", 0.25, 0.75, 0.1254]], "relaxed_in": "r²SCAN", "starting_structure": "a calculated one from the Open Quantum Materials Database"}, "values": {"mean_charges_e": {"Ti": 0.53, "Nb": -1.59}, "mean_basin_volumes_Å3": {"Ti": 14.3, "Nb": 26.7}}, "ground_state": {"method": "r²SCAN", "program": "our DFT code", "energy_above_hull_meV_per_atom": 70, "magnetic_order": "none"}, "run_times": {"this_property": ["Our DFT code, r²SCAN single point with Bader charges (8 atoms, 672 k-points): 39 s on 4 vCPUs (AMD EPYC)."]}}